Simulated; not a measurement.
{"formula": "CaNiTi(PO4)3", "space_group": "R3c", "property": "magnetic moments under pressure", "method": {"name": "r²SCAN+U (U = 2.4 eV on Ni and 1.4 eV on Ti), from cells of slightly less and more volume with the shape and atoms relaxed, at 0 K", "program": "dft", "known_error": "In our tests of r²SCAN on three strongly magnetic metals, the net moment's fall with pressure was within 12% of the measured one in two of them, but three times too small in YFe₂, and in 29 crystals whose d ln m/d ln V was 1 or more, another meta-GGA found no magnetic order in half, and typically differed by a factor of two in the rest."}, "notes": ["The remaining notes are on the crystal's structure and ground state.", "r²SCAN+U can choose the wrong magnetic order, or give one to a crystal that really has none."], "caution": "The crystal's structure or ground state is in some doubt; see the notes after the results.", "values": {"log_moment_slope_with_log_volume": 2.16, "hydrostatic_bulk_modulus_GPa": 121}, "structure": {"cell": {"a": 8.522, "c": 21.674}, "sites": [["Ca", "6a", 0, 0, -0.0005], ["Ni", "6a", 0, 0, 0.1426], ["Ti", "6a", 0, 0, 0.3507], ["P", "18b", 0.0441, 0.3791, 0.4127], ["O", "18b", 0.0275, 0.2087, 0.6873], ["O", "18b", 0.0304, 0.1909, 0.4125], ["O", "18b", 0.1541, 0.4722, 0.4714], ["O", "18b", 0.1682, 0.4792, 0.7483]], "relaxed_in": "r²SCAN+U (U = 2.4 eV on Ni and 1.4 eV on Ti)", "starting_structure": "a calculated one from the Materials Project"}, "ground_state": {"method": "r²SCAN+U", "program": "dft", "energy_above_hull_meV_per_atom": 64, "magnetic_order": "ferromagnetic"}, "notes_on_the_results": {"notes": ["With 2% less and more volume (steps of 0.02 in ln V), and the shape and atoms relaxed, in the same magnetic order, the pressure changes by +2.55 and −2.29 GPa, which is a bulk modulus of 121 GPa. Each 1% of volume changes a by 0.34% and c by 0.31%.", "The integral of the spin density's size, which is 0.12 μB per atom, changes by −4.29% when squeezed and by +4.36% when stretched, so d ln m/d ln V is 2.16. The net moment doesn't change.", "The remaining notes are on the crystal's structure and ground state.", "The gap depends on the magnetic order: on the k-points of the final runs in r²SCAN+U, an order with opposed spins at +5.3 meV per Ni has a gap of about 0.5 eV, where the given order has none.", "The crystal comes out as a metal with its U, which suits insulators: a U favours moments, and an order of charges or orbitals that would open a gap can be missed."]}, "run_times": {"this_property": ["r²SCAN+U relaxation in a fixed cell, 5 runs (36 atoms, 6×6×6 k-mesh, spin-polarised): from 90 s (2 steps) to 3.5 min (7 steps) on 16 vCPUs (AMD EPYC), summing to 12 min."]}}